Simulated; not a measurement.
{"formula": "CdS", "space_group": "P6_3mc", "property": "the optical frequencies, with the atoms that move in each", "method": {"name": "lattice dynamics at Γ, starting from the crystal as relaxed in vdW-DF3-opt2", "program": "VASP 6.6.1", "run_in": "vdW-DF3-opt2", "as_run": ["VASP calculated the vibrations at Γ from displacements in vdW-DF3-opt2, for the relaxed crystal."], "in_general": "The harmonic frequencies at the zone centre of the primitive cell are calculated in the ground state's own method and magnetic order, for a metal or an insulator. They leave out the longitudinal shift, anharmonicity and the rest of the zone, so they can't show that a crystal is stable. Against 15 or more crystals' measurements, r²SCAN's and HSE06's highest frequency was typically 2 or 3% off, more if soft. Our DFT code gives the force constants, or VASP the forces on displaced atoms, from which our own scripts take them. The scripts impose the crystal's symmetry and the acoustic sum rule, and find the modes."}, "notes": ["VASP calculated the vibrations at Γ from displacements in vdW-DF3-opt2, for the relaxed crystal."], "values": {"lowest_optical_vibration_at_Γ_in_cm⁻¹": 39, "highest_vibration_at_Γ_without_the_longitudinal_shift_in_cm⁻¹": 290}, "structure": {"cell": {"a": 4.152, "c": 6.767}, "sites": [["Cd", "2b", "1/3", "2/3", 0], ["S", "2b", "1/3", "2/3", 0.376]], "relaxed_in": "vdW-DF3-opt2", "starting_structure": "a measured one from the Crystallography Open Database"}, "notes_on_the_results": {"notes": ["Optical vibrations at Γ in cm⁻¹, each with the element that has the largest share of its kinetic energy: 39 (×2, 83% Cd), 132 (97% Cd), 225 (78% S), 231 (×2, 78% S), 244 (×2, 83% S), 290 (97% S). In a polar crystal these are the transverse frequencies.", "Each element's frequency in cm⁻¹, if one of its atoms moved in every primitive cell, all in step, with the other atoms held, as a root mean square over sites and directions: Cd 113 and S 225. The root mean square of all the frequencies at Γ, with the three acoustic ones as zero, is 178 cm⁻¹."]}, "run_times": {"this_calculation": ["VASP, vdW-DF3-opt2 forces in one displaced cell for Γ phonons, 8 runs (4 atoms): from 65 s (320 k-points) to 3.5 min (1,152 k-points) on 16 vCPUs, summing to 18 min."]}}